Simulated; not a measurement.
{"formula": "ZrRhGa", "space_group": "P-62m", "property": "surface energy and work function", "of": {"face": "(1 1 -2 1)", "terminations": ["Rh, with Ga at 0.08 Å beneath it as cut", "2 Rh, with 2 Zr at 0.25 Å beneath it as cut"]}, "method": {"name": "r²SCAN on a slab", "program": "dft", "known_error": "In our r²SCAN tests, work functions were 0.2 eV too low on average and up to 0.7 (37 faces of 16 crystals), and five elements' mean surface energies within 21% of measurement; compounds' are untested."}, "notes": ["The surface stress is rough: in our test on one face of a metal, it went from 0.8 to 1.9 N/m with the mesh and the thickness.", "The cut breaks 14.6 Zr–Ga (2.94 to 3.05 Å), 11.4 Zr–Rh (2.78 to 2.86 Å), 8.1 Rh–Ga (2.57 to 2.66 Å) and 4.9 Zr–Zr (3.42 Å) bonds per nm², for the two new faces together.", "The slab's two sides differ, so its energy and stress are their means, and any pair of numbers is in the order of the terminations.", "The slab is bare and stoichiometric. A learned potential (PET-OMat) chose its cut and starting positions, from which r²SCAN relaxed it, with its middle held. A reconstruction may have been missed, and no other thickness was tried."], "structure": {"cell": {"a": 7.169, "c": 3.423}, "sites": [["Zr", "3f", 0.3995, 0, 0], ["Rh", "1a", 0, 0, 0], ["Rh", "2d", "1/3", "2/3", 0.5], ["Ga", "3g", 0.7331, 0, 0.5]], "relaxed_in": "r²SCAN", "starting_structure": "a calculated one from the Materials Project", "slab": {"atoms": 45, "thickness_A": 12.4, "surface_cell": {"a": 7.94, "b": 7.94, "gamma": 102.8}}}, "values": {"mean_surface_energy_J_per_m2": 1.68, "work_function_eV": [4.36, 4.12], "mean_tensile_surface_stress_averaged_over_directions_N_per_m": 1.7, "outer_atoms_move_out_from_slab_middle_A": [{"Rh": -0.38}, {"Rh": -0.16}]}, "ground_state": {"method": "r²SCAN", "program": "dft", "energy_above_hull_meV_per_atom": 0, "magnetic_order": "none"}, "run_times": {"this_property": ["The learned potential PET-OMat, first guess at the structure, which DFT may not use (9 atoms): 9 s on 4 vCPUs (Intel Xeon).", "The learned potential PET-OMat, screening and relaxations of candidate slabs, 3 runs (at most 112 atoms): from 58 s (1 face) to 3.2 min (10 faces) on 16 vCPUs, summing to 5.5 min.", "r²SCAN relaxation in a fixed cell, 5 runs (cell with vacuum): from 45 s (27 atoms, 33 k-points, 6 steps) to 2.6 min (54 atoms, 33 k-points, 5 steps) on 16 vCPUs (AMD EPYC), summing to 8.7 min.", "r²SCAN single point, 7 runs: from 36 s (27 atoms, 80 k-points, cell with vacuum) to 3.7 min (54 atoms, 64 k-points, cell with vacuum) on 16 vCPUs (AMD EPYC), summing to 10 min.", "r²SCAN single point, 3 runs (9 atoms): from 83 s (1,323 k-points) to 2.0 min (1,520 k-points) on 4 vCPUs (AMD EPYC), summing to 5.2 min.", "Together these used 6.8 vCPU-hours.", "These runs were for 5 cuts of its faces together."]}}